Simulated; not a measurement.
{"formula": "CdNpO2(TeO3)2", "space_group": "C2/m", "property": "refractive index and optical absorption", "method": {"name": "r²SCAN+rVV10 by independent particles, moved to HSE06's gap, without excitons, local fields, phonons or spin–orbit coupling", "program": "dft", "known_error": "We have no test on magnets, and in our tests on 54 other crystals with direct gaps over 1.2 eV, it missed the refractive index measured below the gap by 3% on average."}, "notes": ["Spin–orbit coupling, which is left out, splits a partly filled f shell, and may change the gap and this spectrum markedly.", "The onsets share the error of HSE06's gap. We have no test on such magnets, and in our tests on four magnetic dioxides of actinides HSE06 missed the measured gap by 0.3 eV on average.", "The remaining notes are on the crystal's structure and ground state.", "A partly filled 5f shell has several states in r²SCAN, and a calculation can end in one that is up to 0.1 eV per atom above the lowest, with another gap and another ranking of the magnetic orders.", "The ground state's moments on neptunium are the spins alone, without the orbital moments that spin–orbit coupling brings. The real moments on neptunium, and their order, may be quite different, or they may vanish.", "r²SCAN puts the filled 5f levels of neptunium too high and the empty ones too low, so the real gap may be much wider than r²SCAN's, as it was by 1.5 to 2 eV in our tests of three dioxides.", "With spin–orbit coupling a gap in r²SCAN+rVV10 is usually too narrow, so it needn't be nearer the real one than the gap without.", "r²SCAN+rVV10 can choose the wrong magnetic order, or give one to a crystal that really has none."], "caution": "Some of these results are doubtful; see the notes after them.", "values": {"refractive_index_at_long_wavelengths": 1.99, "electronic_permittivity": 3.98, "refractive_index_at_589_nm": 2.04, "refractive_index_at_589_nm_by_polarisation": {"at 53° from a": 1.94, "along b": 2.04, "at 33° from c": 2.13}, "birefringence_at_long_wavelengths": 0.19, "birefringence_at_589_nm": 0.194, "abbe_number": 32, "onset_of_direct_absorption_at_1_per_μm_eV": 4.24, "onset_above_band_gap_eV": 0.9, "onset_of_direct_absorption_at_10_per_μm_eV": 4.87, "direct_absorption_at_589_nm_per_μm": 0, "efficiency_of_an_ideal_solar_cell_0.5_μm_thick_by_direct_absorption_percent": 0.0}, "structure": {"cell": {"a": 12.893, "b": 5.956, "c": 5.048, "beta": 110.36}, "sites": [["Cd", "2a", 0, 0, 0], ["Np", "2d", 0, 0.5, 0.5], ["Te", "4i", 0.2017, 0, 0.73], ["O", "4i", 0.1643, 0, 0.3424], ["O", "4i", 0.4157, 0, 0.7139], ["O", "8j", 0.1021, 0.2231, 0.7729]], "relaxed_in": "r²SCAN+rVV10", "starting_structure": "a calculated one from the Alexandria database"}, "ground_state": {"method": "r²SCAN+rVV10", "program": "dft", "energy_above_hull_meV_per_atom": 32, "magnetic_order": "antiferromagnetic", "kind_of_order_is_decided_in_this_method": false}, "notes_on_the_results": {"notes": ["Every transition is moved up by 2.01 eV, which makes the least direct gap 3.50 eV, as in HSE06. The band gap in HSE06 is 3.34 eV, and without phonons nothing is absorbed between the two.", "The transition across r²SCAN+rVV10's least direct gap is forbidden or nearly so: its Kane energy 2|p|²/m is under 0.01 eV. No transition at that point up to 3.0 eV higher has a mean Kane energy of 1 eV.", "Direct absorption that is under 1 per μm, but can still matter in a thick piece, begins at the least direct gap of 3.50 eV.", "Some polarisation reaches 1 per μm at 4.20 eV, and at 4.39 eV all of them do, a spread of 0.19 eV. The first polarisation lies at 18° from a and the last at 33° from c, 85° apart.", "Up to 11 eV, the mean ε₂, smoothed by 0.1 eV, has a peak of 5.7 at 8.3 eV.", "The shift exceeds the gap that it corrects, so the strength of the absorption near the edge is uncertain. Where that absorption is strong, the index is uncertain too, even at long wavelengths. In a magnet one shift for all transitions is crude, and those within an ion's own shell, which colour many such crystals, are missing. Local fields would lower the index and the absorption most for light polarised perpendicular to its layers. In our tests on four layered semiconductors, that index less the one within the layers was 0.2 to 0.6 too high, so a large birefringence may be half the real one, and a small one many times too small or of the wrong sign. With Np, spin–orbit coupling could lower the edge by anything from almost nothing to about 1.2 eV, and no value from this spectrum is corrected for that. If p, d or f levels of Np and Te form a band edge, spin–orbit coupling mixes them, which can brighten a weak or forbidden transition, though not one that parity forbids, and can shrink the spread between polarisations. r²SCAN+rVV10 misplaces the f levels of Np, so the transitions from or to them are unreliable.", "The remaining notes are on the crystal's structure and ground state.", "The magnetic order is undecided, since the lowest states are too close to rank with confidence."]}, "run_times": {"this_property": ["HSE06 single point with band energies, 2 runs (24 atoms, 24 k-points, bands at 8 k-points, spin-polarised): 10 to 11 min each on 16 vCPUs (Intel Xeon).", "PBEsol+U single point, 2 runs (24 atoms, 8 k-points, spin-polarised): 29 to 33 s each on 4 vCPUs (Intel Xeon).", "PBEsol+U search for the lowest filling of the orbitals (24 atoms, 8 k-points, spin-polarised, light settings): 1.9 min on 4 vCPUs (Intel Xeon).", "r²SCAN+rVV10 single point with independent-particle optics, 2 runs (24 atoms, 120 k-points, spin-polarised): 2.5 min (1 k-point for the optics, 56 empty bands) and 33 min (100 empty bands, k·p interpolation between the k-points) on 16 vCPUs (Intel Xeon).", "Together these used 15 vCPU-hours."]}}